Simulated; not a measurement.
{"formula": "CsF", "space_group": "Fm-3m", "property": "dielectric response", "method": {"name": "r²SCAN perturbation theory, at 0 K", "program": "dft", "known_error": "In our tests against measurements, in r²SCAN, electronic permittivities of main-group and closed-shell compounds were typically 4% too high (65 crystals), and static ones under 20 were 4% off (85, mostly measured at room temperature)."}, "notes": ["The indices and the reflectance, at normal incidence, hold well below the gap and above the vibrations, and the polarisability is by Clausius and Mossotti's relation.", "The listed frequencies are harmonic, at Γ and transverse, with each degenerate set given once. Stability away from Γ wasn't calculated.", "The remaining notes are on the crystal's structure and ground state.", "The gap of a halide in r²SCAN is typically 25 to 35% too narrow, by our tests."], "structure": {"cell": {"a": 6.012}, "sites": [["Cs", "4a", 0, 0, 0], ["F", "4b", 0.5, 0.5, 0.5]], "relaxed_in": "r²SCAN", "starting_structure": "a measured one from the Crystallography Open Database"}, "values": {"static_permittivity": 8.37, "electronic_permittivity": 2.27, "ionic_permittivity": 6.09, "refractive_index": 1.51, "principal_refractive_indices": [1.508, 1.508, 1.508], "birefringence": 0.0, "reflectance_below_the_gap": 0.041, "electronic_polarisability_Å3_per_formula_unit": 3.87, "static_permittivity_tensor": [[8.37, 0, 0], [0, 8.37, 0], [0, 0, 8.37]], "electronic_permittivity_tensor": [[2.27, 0, 0], [0, 2.27, 0], [0, 0, 2.27]], "born_charges_e": [{"site": "Cs", "mean": 1.31}, {"site": "F", "mean": -1.31}], "infrared_active_frequencies_cm-1": [124], "permittivity_that_each_adds": [6.09], "other_optical_frequencies_cm-1": [], "highest_polar_longitudinal_frequency_cm-1": 238}, "measured": ["The measured highest infrared-active phonon that isn't an LO mode is 127 ± 2 cm⁻¹, by far-infrared transmission, on a film (Fuller, thesis, 1965).", "The measured static permittivity is 8.08 (quoted by Li, Journal of Physical and Chemical Reference Data, 1976).", "The measured electronic permittivity is 2.16 (quoted by Li, Journal of Physical and Chemical Reference Data, 1976).", "The measured refractive index is 1.478, for light of 589 nm, by the immersion method (quoted by Li, Journal of Physical and Chemical Reference Data, 1976).", "A measured frequency includes anharmonicity, which a harmonic one leaves out, and a mode that the measurement doesn't see can lie higher.", "A static permittivity can change greatly with temperature where a phonon is soft.", "An index that is measured with visible or near-infrared light lies above its long-wavelength limit, and the more so the nearer the light is to the gap.", "Measured: electronic permittivity 2.2.", "Measured: electronic permittivity 2.16.", "Measured: refractive index 1.478 (cubic, at 589 nm, 298 K).", "Measured: static permittivity 8.08 (290 K).", "Measured: static permittivity 8.108 (300 K).", "Measured: zone-centre LO phonon 245 cm⁻¹ (rock salt)."], "ground_state": {"method": "r²SCAN", "program": "dft", "energy_above_hull_meV_per_atom": 0, "magnetic_order": "none"}, "notes_on_the_results": {"notes": ["The ions' part of the static permittivity comes from the vibration at 124 cm⁻¹, whose kinetic energy is 87% F and 13% Cs.", "The structure's symmetry forbids piezoelectricity."]}, "run_times": {"this_property": ["r²SCAN DFPT Γ-point phonons, permittivity and Born charges with their ground state (2 atoms, 6×6×6 k-mesh, further k-points of its own for the field's response): 11 s on 4 vCPUs (Intel Xeon)."]}}